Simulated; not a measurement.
{"formula": "C12H13N3O6", "space_group": "P2_1", "property": "band gap", "method": {"name": "HSE06, without phonons or spin–orbit coupling, but for the values that name the coupling", "program": "dft", "known_error": ""}, "notes": ["HSE06's band edges were sought on its k-mesh, at points where the ground state's bands lie at or near their edges, and where its own levels pointed to a narrower gap. So a place that symmetry doesn't fix is usually taken from those bands, and is only rough.", "Coordinates of k are in the reciprocal axes of the conventional cell."], "values": {"band_gap_eV": 3.11, "gap_type": "indirect", "valence_top_at": "Γ", "conduction_bottom_at": "zone-boundary point k = (0.5, 0, 0)", "least_direct_gap_eV": 3.18, "least_direct_gap_at": "near k = (0.07, 0, −0.02)", "band_gap_with_spin_orbit_eV": 3.11}, "structure": {"cell": {"a": 5.747, "b": 9.865, "c": 10.803, "beta": 103.01}, "sites": [["C", "2a", 0.0408, 0, 0.0207], ["C", "2a", 0.0406, 0.7427, 0.6681], ["C", "2a", 0.0816, 0.6562, 0.1953], ["C", "2a", 0.1465, 0.1744, 0.8858], ["C", "2a", 0.1789, 0.4817, 0.0653], ["C", "2a", 0.1747, 0.931, 0.5349], ["C", "2a", 0.2011, 0.0957, 0.9969], ["C", "2a", 0.2555, 0.2766, 0.8262], ["C", "2a", 0.2316, 0.797, 0.6053], ["C", "2a", 0.2457, 0.5599, 0.1739], ["C", "2a", 0.295, 0.772, 0.397], ["C", "2a", 0.3233, 0.9215, 0.4335], ["H", "2a", -0.0136, 0.9334, 0.4852], ["H", "2a", 0.0245, 0.8118, 0.7454], ["H", "2a", 0.0857, 0.9417, 0.1076], ["H", "2a", 0.0958, 0.6437, 0.71], ["H", "2a", 0.1883, 0.1217, 0.5644], ["H", "2a", 0.2541, 0.3132, 0.4454], ["H", "2a", 0.2591, 0.9878, 0.3525], ["H", "2a", 0.3015, 0.4058, 0.0452], ["H", "2a", 0.4303, 0.321, 0.8557], ["H", "2a", 0.4178, 0.5464, 0.2394], ["H", "2a", 0.4009, 0.8054, 0.6763], ["H", "2a", 0.3928, 0.541, 0.524], ["H", "2a", 0.4535, 0.7315, 0.3702], ["O", "2a", 0.1819, 0.2247, 0.4194], ["O", "2a", 0.2327, 0.0416, 0.6181], ["O", "2a", 0.2614, 0.7021, 0.5076], ["O", "2a", 0.4325, 0.4459, 0.5129], ["O", "2a", 0.4668, 0.0483, 0.1864], ["O", "2a", 0.4491, 0.7119, 0.9302], ["N", "2a", 0.1083, 0.3197, 0.7214], ["N", "2a", 0.096, 0.7484, 0.2911], ["N", "2a", 0.4207, 0.1194, 0.0904]], "relaxed_in": "r²SCAN+rVV10", "starting_structure": "a measured one from the Crystallography Open Database"}, "ground_state": {"method": "r²SCAN+rVV10", "program": "dft", "energy_above_hull_meV_per_atom": 354, "band_gap_eV": 2.23, "magnetic_order": "none"}, "notes_on_the_results": {"notes": ["Spin–orbit coupling doesn't change the gap in r²SCAN on this structure, and so is taken not to change HSE06's.", "The remaining notes are on the crystal's structure and ground state.", "Its volume ends 7% smaller than in the measured structure from which it began. The calculation leaves out thermal and zero-point expansion."]}, "run_times": {"this_property": ["HSE06 single point with band energies (68 atoms, 16 k-points, bands at 5 k-points): 39 s on 32 vCPUs (Intel Xeon).", "r²SCAN single point, 2 runs (68 atoms): 9 s (16 k-points) and 69 s (72 k-points) on 16 vCPUs.", "r²SCAN single point with band energies, 3 runs (68 atoms, 16 k-points): from 14 s (bands at 11 k-points) to 29 s (bands at 55 k-points) on 16 vCPUs (AMD EPYC), summing to 58 s.", "r²SCAN+SOC single point with band energies (68 atoms, 16 k-points, with a search for the band edges over many further k-points): 2.1 min on 16 vCPUs (AMD EPYC).", "Together these used 91 vCPU-minutes.", "Of these, the runs added for a study of the band edges with spin–orbit coupling (methods run: r²SCAN, r²SCAN+SOC) used 70 vCPU-minutes.", "A calculation may also rest on runs that weren't added for it."]}}